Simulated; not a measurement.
{"formula": "Fe2TiO5", "space_group": "Cmc2_1", "property": "refractive index and optical absorption", "method": {"name": "r²SCAN+U by independent particles, moved to HSE06's gap, without excitons, local fields, phonons or spin–orbit coupling", "program": "dft", "known_error": "We have no test on magnets, and in our tests on 54 other crystals with direct gaps over 1.2 eV, it missed the refractive index measured below the gap by 3% on average."}, "notes": ["In a magnet one shift for all transitions is crude, and those within an ion's own shell, which colour many such crystals, are missing. Its magnetic order, with its orbitals, has less symmetry than the given structure, and so adds to any difference between polarisations. Domains, or warmth, would average that part out.", "The onsets share the error of HSE06's gap. In our tests on 44 magnetic insulators of 3d metals, HSE06 missed the measured gap, mostly an edge of absorption, by 0.7 eV on average, and was usually too wide.", "The remaining notes are on the crystal's structure and ground state.", "In our tests on oxides, the gap in r²SCAN with a U missed measured ones by 0.5 eV on average, and was about as often too wide as too narrow.", "r²SCAN+U can choose the wrong magnetic order, or give one to a crystal that really has none."], "caution": "Some of these results are doubtful; see the notes after them.", "values": {"refractive_index_at_long_wavelengths": 2.21, "electronic_permittivity": 4.89, "refractive_index_at_589_nm": 2.31, "refractive_index_at_589_nm_by_polarisation": {"along a": 2.3, "along b": 2.36, "along c": 2.27}, "birefringence_at_long_wavelengths": 0.073, "birefringence_at_589_nm": 0.085, "abbe_number": 16, "onset_of_direct_absorption_at_1_per_μm_eV": 3.83, "onset_above_band_gap_eV": 0.14, "onset_of_direct_absorption_at_10_per_μm_eV": 4.06, "direct_absorption_at_589_nm_per_μm": 0, "efficiency_of_an_ideal_solar_cell_0.5_μm_thick_by_direct_absorption_percent": 0.3}, "measured": ["Measured on Fe2TiO5 (pseudobrookite, Cmcm): refractive index 2.39 (at 589 nm)."], "structure": {"cell": {"a": 3.734, "b": 9.806, "c": 9.997}, "sites": [["Fe", "4a", 0, 0.138, 0], ["Fe", "4a", 0, 0.189, 0.3184], ["Ti", "4a", 0, 0.133, 0.6289], ["O", "4a", 0, 0.0461, 0.1822], ["O", "4a", 0, 0.0494, 0.4525], ["O", "4a", 0, 0.2364, 0.8112], ["O", "4a", 0, 0.3037, 0.4971], ["O", "4a", 0, 0.3163, 0.1395]], "relaxed_in": "r²SCAN+U (U = 2.5 eV on Fe and 1.4 eV on Ti)", "starting_structure": "a calculated one from the Alexandria database"}, "ground_state": {"method": "r²SCAN+U", "program": "dft", "energy_above_hull_meV_per_atom": 19, "magnetic_order": "antiferromagnetic"}, "notes_on_the_results": {"notes": ["Every transition is moved up by 1.00 eV, which makes the least direct gap 3.69 eV, as in HSE06. That is also its band gap.", "The transition across r²SCAN+U's least direct gap is forbidden or nearly so: its Kane energy 2|p|²/m is under 0.01 eV. The first transition at that point whose mean Kane energy is 1 eV or more lies 2.78 eV higher.", "The polarisations' onsets lie close together: their spread, from where one reaches 1 per μm to where all do, is 0.04 eV.", "Up to 11 eV, the mean ε₂, smoothed by 0.1 eV, has a peak of 7.7 at 5.3 eV.", "The order of its spins splits polarisations that the given structure makes alike, so the spread of the onsets is unsure, and the birefringence may owe something to that order.", "The remaining notes are on the crystal's structure and ground state.", "In its magnetic order, a distortion shifts atoms by up to 0.01 Å, which is averaged out in the structure that is given."]}, "run_times": {"this_property": ["HSE06 single point with band energies (32 atoms, 24 k-points, bands at 7 k-points, spin-polarised): 2.3 min on 16 vCPUs (AMD EPYC).", "r²SCAN+U single point with independent-particle optics (32 atoms, 120 k-points, 60-point k-mesh for the optics, 293 bands, k·p interpolation between the k-points, spin-polarised): 2.9 min on 16 vCPUs (AMD EPYC).", "r²SCAN+U single point with independent-particle optics (32 atoms, 120 k-points, 1 k-point for the optics, 107 empty bands, spin-polarised): 2.7 min on 16 vCPUs (AMD EPYC).", "Together these used 2.1 vCPU-hours."]}}